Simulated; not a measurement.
{"formula": "ZrTe2", "space_group": "P-3m1", "property": "lattice thermal conductivity", "of": {"temperature_K": 600}, "method": {"name": "the phonons' Boltzmann equation with three-phonon, four-phonon and isotope scattering but none by electrons, and wave-like tunnelling between branches, on forces from r²SCAN+rVV10", "program": "The DFT code, phono3py 4.13 and FourPhonon 1.3, with our own scripts for the force constants", "known_error": "In our test on six metals, against the lattice's part in published calculations that have the electrons' scattering, three came within 15% and three were about 2 to 4 times too high, and four carbides and nitrides that we checked for their high values were 4 to 9 times too high."}, "notes": ["The conductivity is a mean over directions, for the perfect lattice as it is at 0 K, whether or not that survives to this temperature.", "The force constants were fitted to the forces in 96 randomly displaced supercells, without the long-range forces of Born charges, which need a gap.", "Across weak bonds the value is the least sure: in three layered crystals, other random supercells moved it by 11 to 24%, and the ratio of the best direction to the worst by up to 37%.", "The strongest bonds set the cubic forces' share, which says little of a loosely held atom.", "The carriers' medians are weighted by the heat that each mode carries, and that of the free path needn't be the product of the other two. These medians follow whichever modes still carry the heat, so more scattering can raise them.", "The carriers' speed along a direction is only its part that way, and the figures that name no direction are of the mean.", "Branches are counted from the lowest at each wavevector.", "The phonons' mesh has 5,733 wavevectors, and a listed mode's share of the heat is that of all its equivalent wavevectors together. The modes nearest Γ also stand for the longer waves that the mesh misses, so their shares, and those of the lowest frequencies, depend on the mesh.", "Tunnelling between branches is in the conductivity, and is left out of the shares of the heat and of the medians. Tunnelling isn't calculated again for any figure in grains, with one isotope or without four-phonon scattering.", "The grains' walls are taken to scatter every phonon.", "The heat capacity and the diffusivity too are the vibrations' alone.", "The supercells' electrons are smeared by 0.2 eV, which weakens any anomaly that comes from the Fermi surface.", "Wavevectors q are in the reciprocal axes of the conventional cell.", "The values leave out spin–orbit coupling."], "caution": "Some of these results are doubtful; see the notes after them.", "structure": {"cell": {"a": 3.991, "c": 6.723}, "sites": [["Zr", "1a", 0, 0, 0], ["Te", "2d", "1/3", "2/3", 0.2631]], "relaxed_in": "r²SCAN+rVV10", "starting_structure": "a calculated one from the Materials Project"}, "values": {"conductivity_W_per_m_K": 3.1, "conductivity_by_axis_W_per_m_K": {"a": 4.3, "b": 4.3, "c": 0.78}, "isotopically_pure_conductivity_W_per_m_K": 3.1, "conductivity_in_100_nm_grains_W_per_m_K": 2.4, "lattice_thermal_diffusivity_mm2_per_s": 2.3, "isochoric_heat_capacity_MJ_per_m3_K": 1.33, "heat_carriers": {"median_free_path_nm": 21, "median_speed_km_per_s": 1.8, "median_lifetime_ps": 9.2, "percent_of_heat_capacity_that_carries_half_the_heat": 3.9}, "heat_carriers_along_the_best_direction": {"median_speed_km_per_s": 1.5, "median_lifetime_ps": 8.7, "percent_of_heat_capacity_that_carries_half_the_heat": 2.7}, "heat_carriers_along_the_worst_direction": {"median_speed_km_per_s": 1.0, "median_lifetime_ps": 25, "percent_of_heat_capacity_that_carries_half_the_heat": 0.33}, "frequency_below_which_heat_is_carried_cm-1": {"50%": 44, "90%": 111}, "percent_of_heat_by_frequency_cm-1": {"0 to 20": 16, "20 to 40": 27, "40 to 60": 25, "60 to 80": 16, "80 to 100": 5, "100 to 120": 2, "120 to 140": 3, "140 to 160": 3, "over 160": 3}, "percent_of_heat_by_branch": {"1": 28, "2": 28, "3": 33, "4": 1, "5": 1, "6": 2, "7 to 9": 7}, "modes_that_carry_the_most_heat": [{"branch": 3, "at": "q = (1/21, 0, 0)", "equivalent_wavevectors": 6, "frequency_cm-1": 16, "speed_km_per_s": 3.5, "lifetime_ps": 52, "percent_of_heat": 2.0}, {"branch": 3, "at": "q = (1/21, 0, 1/13)", "equivalent_wavevectors": 6, "frequency_cm-1": 17, "speed_km_per_s": 3.1, "lifetime_ps": 74, "percent_of_heat": 1.9}, {"branch": 2, "at": "q = (1/21, 0, 0)", "equivalent_wavevectors": 6, "frequency_cm-1": 10, "speed_km_per_s": 2.2, "lifetime_ps": 94, "percent_of_heat": 1.5}, {"branch": 2, "at": "q = (0, 1/21, 1/13)", "equivalent_wavevectors": 6, "frequency_cm-1": 10, "speed_km_per_s": 1.9, "lifetime_ps": 130, "percent_of_heat": 1.3}, {"branch": 3, "at": "q = (1/21, 1/21, 1/13)", "equivalent_wavevectors": 12, "frequency_cm-1": 29, "speed_km_per_s": 3.2, "lifetime_ps": 21, "percent_of_heat": 1.0}, {"branch": 3, "at": "q = (0, 1/21, 1/13)", "equivalent_wavevectors": 6, "frequency_cm-1": 19, "speed_km_per_s": 3.3, "lifetime_ps": 29, "percent_of_heat": 0.8}, {"branch": 1, "at": "q = (0, 1/21, 1/13)", "equivalent_wavevectors": 6, "frequency_cm-1": 10, "speed_km_per_s": 1.7, "lifetime_ps": 100, "percent_of_heat": 0.8}, {"branch": 3, "at": "q = (0, 0, 1/13)", "equivalent_wavevectors": 2, "frequency_cm-1": 9, "speed_km_per_s": 2.4, "lifetime_ps": 130, "percent_of_heat": 0.7}], "heat_capacity_weighted_anharmonic_linewidth_percent_of_frequency": 3.4, "cubic_forces_at_classical_thermal_displacements_percent_of_harmonic": 27, "four_phonon_percent_of_heat_carrying_phonons_scattering": 10, "tunnelling_percent_of_conductivity": 2}, "ground_state": {"method": "r²SCAN+rVV10", "program": "dft", "energy_above_hull_meV_per_atom": 0, "magnetic_order": "none"}, "notes_on_the_results": {"notes": ["In r²SCAN+rVV10 the crystal has no gap, or one of under 0.1 eV. Heat that electrons carry, which is most of a good metal's, is left out, and so is their scattering of phonons. In our test, InAs, InSb and black phosphorus, whose calculated gaps are under 0.1 eV, came within 13% of their measured conductivities. Cu, TiC and θ-TaN came within 15% of the lattice's part in published calculations that have that scattering, but W was 4 times as high. Al was about 2 to 3.5 times as high as published even without it.", "The conductivity would be 13% higher without four-phonon scattering, and 8% lower in the relaxation-time approximation.", "Our own correction for the longest sound waves, which phono3py's mesh samples poorly, gives 5% of the conductivity.", "A separate calculation of its harmonic spectrum, by frozen waves, found no imaginary mode at its own wavevectors.", "The remaining notes are on the crystal's structure and ground state.", "Spin–orbit coupling takes the ground state's density of states at the Fermi level from 0.20 to 0.26 per eV per atom."]}, "run_times": {"this_property": ["Drawing of randomly displaced supercells: 1 s on 4 vCPUs (AMD EPYC).", "r²SCAN+rVV10 single point, 100 runs: from 13 s (18 atoms, 36 k-points) to 96 s (30 atoms, 4×4×4 k-mesh) on 16 vCPUs, summing to 53 min.", "phono3py and FourPhonon, phonon Boltzmann transport with three-phonon scattering and randomly sampled four-phonon processes, after a fit of force constants to given forces (3 atoms, 5,733 three-phonon q-points): 7.1 min on 16 vCPUs (AMD EPYC).", "Together these used 16 vCPU-hours."]}}